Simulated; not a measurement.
{"formula": "Pd4Cu2Zn3", "space_group": "P-3m1", "property": "Bader charges", "method": {"name": "r²SCAN, with Bader's analysis of the density", "program": "our DFT code", "known_error": "In our tests on over 100 crystals, our DFT code's and VASP's mean charges of an element differed by 0.01 e in the median, and by about 0.3 e at most, in perchlorates, where our DFT code's match a calculation with all the electrons."}, "notes": ["Sites are numbered by element in the order of the structure's list, and are given only where an element's atoms differ by 0.05 e or more.", "A Bader charge is not an oxidation state: in a salt it's usually smaller, and in an alloy it also counts how the atoms share the space.", "Our own script averages the atoms' charges, and gives any maximum of the density on a bond between two like atoms of a non-metal or metalloid to those atoms.", "Electrons between the atoms, as in an electride, count as an atom's unless the density has a maximum there."], "structure": {"cell": {"a": 4.232, "c": 7.875}, "sites": [["Pd", "2c", 0, 0, 0.3262], ["Pd", "2d", "1/3", "2/3", 0.1076], ["Cu", "2d", "1/3", "2/3", 0.7725], ["Zn", "1a", 0, 0, 0], ["Zn", "2d", "1/3", "2/3", 0.4423]], "relaxed_in": "r²SCAN", "starting_structure": "a calculated one from the Alexandria database"}, "values": {"mean_charges_e": {"Pd": -0.4, "Cu": 0.17, "Zn": 0.42}, "charges_of_unlike_sites_e": {"Pd1": -0.44, "Pd2": -0.36, "Zn1": 0.5, "Zn2": 0.37}, "mean_basin_volumes_Å3": {"Pd": 16.2, "Cu": 11.4, "Zn": 11.5}}, "ground_state": {"method": "r²SCAN", "program": "our DFT code", "energy_above_hull_meV_per_atom": 78, "magnetic_order": "none"}, "run_times": {"this_property": ["Our DFT code, r²SCAN single point with Bader charges (9 atoms, 972 k-points): 31 s on 4 vCPUs (AMD EPYC)."]}}